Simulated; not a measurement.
{"formula": "CaCo4Sn6", "space_group": "I-42m", "property": "Bader charges", "method": {"name": "r²SCAN, with Bader's analysis of the density", "program": "our DFT code", "known_error": "In our tests on over 100 crystals, our DFT code's and VASP's mean charges of an element differed by 0.01 e in the median, and by about 0.3 e at most, in perchlorates, where our DFT code's match a calculation with all the electrons."}, "notes": ["A Bader charge is not an oxidation state: in a salt it's usually smaller, and in an alloy it also counts how the atoms share the space.", "Our own script averages the atoms' charges, and gives any maximum of the density on a bond between two like atoms of a non-metal or metalloid to those atoms.", "Electrons between the atoms, as in an electride, count as an atom's unless the density has a maximum there.", "The values leave out spin–orbit coupling.", "The remaining notes are on the crystal's structure and ground state.", "r²SCAN puts the magnetic metals Cr, Fe and Co too low in energy beside many of their compounds, so one that has been made can seem unstable, most of all where that element is among its competing phases. r²SCAN puts grey tin, the reference for Sn, about 0.1 eV per atom too far below white tin, the metal (against the real difference in Mehl et al., arXiv:2010.07168). So a metal's formation energy can be about 0.1 eV too high for each Sn atom, as our fit to measured intermetallics also finds, with a wide scatter. That changes its energy above the hull only where elemental Sn is a competing phase."], "values": {"mean_charges_e": {"Ca": 1.36, "Co": -0.48, "Sn": 0.1}, "mean_basin_volumes_Å3": {"Ca": 13.6, "Co": 14.4, "Sn": 22.7}}, "structure": {"cell": {"a": 6.678, "c": 9.294}, "sites": [["Ca", "2a", 0, 0, 0], ["Co", "8i", 0.1698, 0.1698, 0.4231], ["Sn", "4c", 0, 0.5, 0], ["Sn", "8i", 0.1754, 0.1754, 0.7056]], "relaxed_in": "r²SCAN", "starting_structure": "a calculated one from the Open Quantum Materials Database"}, "ground_state": {"method": "r²SCAN", "program": "our DFT code", "energy_above_hull_meV_per_atom": 42, "magnetic_order": "none"}, "run_times": {"this_property": ["Our DFT code, r²SCAN single point with Bader charges (11 atoms, 432 k-points): 52 s on 4 vCPUs (AMD EPYC)."]}}